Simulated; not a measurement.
{"formula": "Ba12Pd6In", "space_group": "Im-3", "property": "a calculation that gave no result", "of": {"calculation": "magnetocrystalline anisotropy", "settings": {"functional": "r2SCAN", "self-consistent": false}}, "method": {"name": "magnetocrystalline anisotropy, for the crystal as relaxed in r²SCAN", "program": "dft"}, "notes": ["The remaining notes are on the crystal's structure and ground state.", "r²SCAN can give a metal moments that are too large, or that the real one lacks, and can choose the wrong order."], "structure": {"cell": {"a": 11.483}, "sites": [["Ba", "24g", 0, 0.1801, 0.3119], ["Pd", "12e", 0.1194, 0, 0.5], ["In", "2a", 0, 0, 0]], "relaxed_in": "r²SCAN", "starting_structure": "a calculated one from the Alexandria database"}, "ground_state": {"method": "r²SCAN", "program": "dft", "energy_above_hull_meV_per_atom": 31, "magnetic_order": "ferromagnetic"}, "notes_on_the_results": {"notes": ["No orbital moments are given, since the spins' response to spin–orbit coupling could not be solved. By its cubic symmetry the crystal has no anisotropy of second order."]}, "run_times": {"this_calculation": ["r²SCAN single point with force-theorem magnetic anisotropy, stopped by an error, 2 runs (19 atoms, 4×4×4 k-mesh, spin-polarised): 2.6 to 4.4 min each on 16 vCPUs (Intel Xeon)."]}}